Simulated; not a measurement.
{"formula": "BaIr6Al12", "space_group": "R-3m", "property": "plasma frequency and Fermi velocity", "method": {"name": "r²SCAN", "program": "The DFT code and BoltzTraP2 26.3.1", "known_error": "In our tests on 28 metals, its plasma frequencies missed the measured ones by 13% in the median and were mostly too high, most of all in the magnets Fe and FeSn, at 1.7 and 2.6 times the measured."}, "notes": ["BoltzTraP2 interpolated the bands from 580 irreducible k-points. The sums over the Fermi surface are at 300 K, without spin–orbit coupling. The plasma frequency is Drude's, unscreened. All electrons are taken to have one mean free path λ, which isn't calculated. Correlations that make electrons heavier are left out."], "structure": {"cell": {"a": 11.493, "c": 8.56}, "sites": [["Ba", "3a", 0, 0, 0], ["Ir", "18h", 0.1362, 0.8638, 0.5973], ["Al", "18g", 0.379, 0, 0.5], ["Al", "18h", 0.0956, 0.9044, 0.3248]], "relaxed_in": "r²SCAN", "starting_structure": "a calculated one from the Alexandria database"}, "values": {"plasma_frequency_eV": 3.3, "rms_fermi_velocity_1e5_m_per_s": 4.99, "resistivity_times_mean_free_path_1e-16_ohm_m2": 25.3, "lowest_plasma_frequency_eV": 2.96, "highest_plasma_frequency_eV": 3.46, "resistivity_times_mean_free_path_along_best_axis_1e-16_ohm_m2": 24.1, "resistivity_times_mean_free_path_along_worst_axis_1e-16_ohm_m2": 28.1}, "ground_state": {"method": "r²SCAN", "program": "dft", "energy_above_hull_meV_per_atom": 32, "magnetic_order": "none"}, "notes_on_the_results": {"notes": ["The plasma frequency is 3.46 eV in the ab plane and 2.96 along c, with a root mean square of 3.30. On their own k-mesh, these sums have 0.29 states per eV and atom at the Fermi level.", "The resistivity times λ is 24.1 × 10⁻¹⁶ Ω m² in the ab plane and 28.1 along c, with a harmonic mean of 25.3."]}, "run_times": {"this_property": ["r²SCAN single point with band energies, 7 runs (19 atoms, 175 k-points): from 8 s (bands at 34 k-points) to 37 s (bands at 580 k-points) on 16 vCPUs (AMD EPYC), summing to 2.8 min.", "BoltzTraP2, band interpolation and Boltzmann transport, 4 runs (19 atoms, 8 bands): from 3 s (34 irreducible k-points) to 6 s (580 irreducible k-points) on 4 vCPUs, summing to 17 s.", "Together these used 46 vCPU-minutes."]}}